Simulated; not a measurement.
{"formula": "C40H34N4", "space_group": "P-1", "property": "orbital make-up of the electronic states", "method": {"name": "r²SCAN+rVV10, with Löwdin's projections of the states", "program": "our DFT code", "known_error": "In our tests on 61 crystals, our DFT code and VASP agreed within 0.05 eV on a centre and 1 point on a share nine times in ten, but another choice of orbitals often changes a share by 10 to 60% of itself, and typically moves a centre by 0.1 eV, or by 0.3 for an early metal's d and 0.7 for a metal's p."}, "notes": ["Our DFT code projects the states on free atoms' orbitals, made orthogonal by Löwdin's method, and our own script averages over energy, so counts and shares are approximate.", "A shell's centre is the mean energy of the middle 80% of its filled states, over all its element's atoms, and its marks are the means around their 10% and 90% points. Its count includes its share of the bonds, so a formally empty shell has one too.", "Energies are from the valence-band top, and states are counted down to −12 eV. A shell may have gaps between its marks, so its centre is a mean and needn't be a level. Weight in a distant band can pull a mark far out, and the centre too.", "The shares of the highest filled and the lowest empty state are means over any states that are degenerate with them. Those within 0.3 eV can differ, since a flatter band nearby can outweigh that state.", "The rest of the states lies in shells that aren't named, such as most elements' outer s, or in no orbital, as between the atoms."], "caution": "Some of these results are doubtful; see the notes after them.", "values": {"filled_shells": {"C 2p": {"electrons_per_atom": 2.8, "centre_eV": -5.16, "lower_mark_eV": -9.4, "upper_mark_eV": -1.6}, "H 1s": {"electrons_per_atom": 0.7, "centre_eV": -6.24, "lower_mark_eV": -10.1, "upper_mark_eV": -3.6}, "N 2p": {"electrons_per_atom": 3.6, "centre_eV": -5.03, "lower_mark_eV": -10.3, "upper_mark_eV": -1.4}}, "shares_within_0.3_eV_of_the_valence_band_top_percent": {"C 2p": 69, "N 2p": 27, "H 1s": 2, "the rest": 2}, "shares_within_0.3_eV_of_the_conduction_band_bottom_percent": {"C 2p": 85, "N 2p": 11, "H 1s": 1, "the rest": 3}, "shares_of_the_highest_filled_state_percent": {"C 2p": 70, "N 2p": 27, "H 1s": 1, "the rest": 2}, "shares_of_the_lowest_empty_state_percent": {"C 2p": 85, "N 2p": 11, "H 1s": 1, "the rest": 3}}, "structure": {"cell": {"a": 8.336, "b": 8.399, "c": 10.329, "alpha": 74.49, "beta": 89.42, "gamma": 88.03}, "sites": [["C", "2i", -0.0021, 0.4373, 0.2643], ["C", "2i", 0.0101, 0.6327, 0.597], ["C", "2i", 0.1025, 0.7665, 0.1181], ["C", "2i", 0.1464, 0.5179, 0.8059], ["C", "2i", 0.1568, 0.6647, 0.532], ["C", "2i", 0.1532, 0.4576, 0.191], ["C", "2i", 0.177, 0.8951, 0.0317], ["C", "2i", 0.1912, 0.6181, 0.1191], ["C", "2i", 0.1954, 0.0232, 0.6587], ["C", "2i", 0.2079, 0.1513, 0.2747], ["C", "2i", 0.2483, 0.3145, 0.1945], ["C", "2i", 0.2652, 0.136, 0.7059], ["C", "2i", 0.2929, 0.5508, 0.7406], ["C", "2i", 0.301, 0.6288, 0.6034], ["C", "2i", 0.3143, 0.8305, 0.9772], ["C", "2i", 0.3299, 0.0479, 0.2587], ["C", "2i", 0.3777, 0.1015, 0.8239], ["C", "2i", 0.4208, 0.9206, 0.8824], ["C", "2i", 0.4413, 0.1468, 0.1649], ["C", "2i", 0.4587, 0.6806, 0.5373], ["H", "2i", -0.0024, 0.7736, 0.1786], ["H", "2i", 0.1005, 0.3382, 0.46], ["H", "2i", 0.1004, 0.1199, 0.3332], ["H", "2i", 0.116, 0.0598, 0.5726], ["H", "2i", 0.1437, 0.4603, 0.9132], ["H", "2i", 0.1414, 0.0238, 0.0105], ["H", "2i", 0.1587, 0.7198, 0.424], ["H", "2i", 0.215, 0.8916, 0.7031], ["H", "2i", 0.242, 0.2669, 0.6584], ["H", "2i", 0.3249, 0.1551, 0.9009], ["H", "2i", 0.3403, 0.9169, 0.3044], ["H", "2i", 0.4035, 0.5205, 0.7977], ["H", "2i", 0.4027, 0.583, 0.013], ["H", "2i", 0.4645, 0.6658, 0.4355], ["H", "2i", 0.4407, 0.3898, 0.4054], ["H", "2i", 0.4772, 0.8112, 0.5302], ["H", "2i", 0.486, 0.1719, 0.7936], ["N", "2i", 0.3203, 0.663, 0.0354], ["N", "2i", 0.3893, 0.3091, 0.1271]], "relaxed_in": "r²SCAN+rVV10", "starting_structure": "a measured one from the Crystallography Open Database"}, "ground_state": {"method": "r²SCAN+rVV10", "program": "our DFT code", "energy_above_hull_meV_per_atom": 186, "magnetic_order": "none"}, "notes_on_the_results": {"notes": ["What a shell has below the lowest energy that is counted, as in the 2s bands of N, O and F, is left out, so its count can be short. That limit may run through a band here, so the marks and centres of H 1s and N 2p may depend on it.", "The remaining notes are on the crystal's structure and ground state.", "In our tests on crystals of molecules, so narrow a gap in r²SCAN+rVV10 was typically 25 to 40% narrower than HSE06's, which may itself be too narrow."]}, "run_times": {"this_property": ["Our DFT code, r²SCAN+rVV10 single point with density of states (78 atoms, 3×3×3 k-mesh, 294-point k-mesh for the density of states): 3.2 min on 16 vCPUs (AMD EPYC)."]}}